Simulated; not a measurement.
{"formula": "CaLa4Bi5", "space_group": "Immm", "property": "optical response and colour of a metal", "method": {"name": "r²SCAN+rVV10", "program": "dft", "known_error": "In our tests on 21 metals, its reflectance near 633 nm missed the measured one by 4 percentage points in the median, but by 19 to 28 in copper, TiN and AuAl₂, and in an earlier test by 38 in VN."}, "notes": ["The spectrum is that of independent particles, without local fields or spin–orbit coupling. The free electrons' damping isn't calculated, but taken as 0.1 eV. The transitions between bands are smeared by 0.1 eV, and their lifetimes, which would smooth peaks and dips, are left out.", "A reflectance is a flat surface's at normal incidence, and the colour is that of its mirror reflection in daylight. They and ε are means over polarisations. The film is free-standing and has that mean ε, and the sunlight is AM1.5G. The sphere is far smaller than the wavelength, and a value for a range is a mean over photon energy. The dip is the lowest clear local minimum from 390 to 750 nm, and its place is only rough.", "r²SCAN+rVV10 misplaces the f levels of La, so the transitions from or to them are unreliable.", "The lowest plasmon is taken as the first energy at which ε₁ rises through zero with an ε₂ under 2, or under 5 if that zero is sharp. The strongest peak of energy loss can lie far higher. Over 8 eV ε₁ often grazes zero, so the plasmon can be many eV wide, and another zero could have counted. Its energy hasn't been tested against measurement."], "structure": {"cell": {"a": 4.68, "b": 6.607, "c": 23.288}, "sites": [["Ca", "2a", 0, 0, 0], ["La", "4i", 0, 0, 0.1983], ["La", "4i", 0, 0, 0.4015], ["Bi", "2d", 0.5, 0, 0.5], ["Bi", "4j", 0.5, 0, 0.0999], ["Bi", "4j", 0.5, 0, 0.3001]], "relaxed_in": "r²SCAN+rVV10", "starting_structure": "a calculated one from the Alexandria database"}, "values": {"unscreened_plasma_energy_of_free_electrons_eV": 2.21, "least_unscreened_plasma_energy_over_polarisations_eV": 1.87, "polarisation_of_plasmon_and_onset": "along a", "lowest_plasmon_eV": 12.24, "interband_onset_eV": null, "reflectance_percent": {"450 nm": 37, "550 nm": 31, "633 nm": 32, "650 nm": 33}, "permittivity_at_633_nm": {"ε1": 6.4, "ε2": 8.1}, "dip_in_reflectance": {"wavelength_nm": 560, "reflectance_percent": 31}, "interband_ε2": {"0.5 eV": 20, "0.75 eV": 14, "1 eV": 12, "1.25 eV": 11, "1.5 eV": 9.4, "2 eV": 7.9, "3 eV": 10, "5 eV": 9.8}, "colour_CIELAB": {"L*": 63, "a*": 3, "b*": -6, "C*": 7}, "sunlight_absorbed_by_an_opaque_piece_percent": 63, "daylight_through_a_10_nm_film_percent": 46, "width_of_hyperbolic_range_eV": 0.0, "absorption_of_a_small_sphere_in_water_um2_per_um3": {"400 to 700 nm": 12, "700 to 1350 nm": 8.1}, "mean_interband_ε2_from_800_to_2500_nm": 13}, "ground_state": {"method": "r²SCAN+rVV10", "program": "dft", "energy_above_hull_meV_per_atom": 47, "magnetic_order": "none"}, "notes_on_the_results": {"notes": ["The free electrons' plasma energy is 2.21 eV (2.4 along a, 2.4 along b and 1.9 along c). The plasmon is given for light polarised along a, where the crystal conducts best. That polarisation's ε₁ first rises through zero at 0.79 eV, but with an ε₂ of 14 that is too damped to count as a plasmon. The lowest zero that is sharp, or has little loss, is the plasmon at 12.24 eV.", "Up to 8 eV, the mean ε₂ of the transitions between bands has a local peak of 12 at 3.6 eV. For light polarised along a, the ε₂ of the transitions between bands is already over 1 at 0.3 eV, the lowest energy that is looked at, so no onset is given. A clear window, in which it stays under 1 just above the plasmon, is looked for only where the plasmon lies under 5 eV.", "At 633 nm, depending on the polarisation, it reflects 34% along a, 31% along b and 32% along c, a contrast of 3 points.", "The absorption of a small sphere of it in water has no strong, clear peak between 0.5 and 5 eV, but rises to 52 μm² per μm³ by 5 eV. The sphere's plasmon needs ε₁ near −3.5 and a small ε₂.", "From 0.62 eV to 0.81 eV, ε₁ is negative for one polarisation and positive for another, and that is the widest of several such stretches. But to count as hyperbolic it has to be larger in size than ε₂ in both, and no such range is 0.05 eV wide. Within that stretch it comes nearest at 0.64 eV, where ε is −3.9 + 20i along a, 2.3 + 11i along b and −3.8 + 24i along c.", "The remaining notes are on the crystal's structure and ground state.", "Spin–orbit coupling takes the ground state's density of states at the Fermi level from 0.45 to 0.30 per eV per atom."]}, "run_times": {"this_property": ["r²SCAN+rVV10 single point with independent-particle optics (10 atoms, 160 k-points, 80-point k-mesh for the optics, 213 bands, k·p interpolation between the k-points): 2.9 min on 4 vCPUs (AMD EPYC)."]}}